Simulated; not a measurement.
{"formula": "SrMo3(BO3)4", "space_group": "P1", "property": "lattice thermal conductivity", "of": {"temperature_K": 300}, "method": {"name": "the phonons' Boltzmann equation with three-phonon, four-phonon and isotope scattering but none by spins, and wave-like tunnelling between branches, on forces from r²SCAN+U", "program": "The DFT code, phono3py 4.13 and FourPhonon 1.3, with our own scripts for the force constants", "known_error": "Our test against measurement left out runs that failed such a check."}, "notes": ["The crystal is taken as perfectly ordered, and any mixing of its elements on one kind of site, as in a solid solution, would usually lower the conductivity, and greatly if their masses differ widely.", "The forces are those of the antiferromagnetic state that was calculated, at 0 K. Heat that the spins carry is left out, and so is their scattering of phonons. That scattering would lower the lattice's part, above all where the spins are disordered. In our test at 300 K, MnF₂, MnO and MnTe, and NiO and Fe₂O₃ with a U, came out at 0.7 to 1.4 times their measured conductivities, but Cr₂O₃ at 3.4 times.", "An element's sites are numbered in the order in which the structure lists them.", "Wavevectors q are in the reciprocal axes of the conventional cell.", "The remaining notes are on the crystal's structure and ground state.", "The gap in r²SCAN+U may be too narrow, but a U on Mo or W can also open a gap in a crystal that is really a metal.", "r²SCAN+U can choose the wrong magnetic order, or give one to a crystal that really has none.", "With a U, an order of the d orbitals can distort a crystal far more than it really does."], "caution": "Some of these results are doubtful; see the notes after them.", "values": {"conductivity_W_per_m_K": null}, "structure": {"cell": {"a": 6.252, "b": 6.254, "c": 6.315, "alpha": 103.46, "beta": 102.97, "gamma": 103.09}, "sites": [["Sr", "1a", 0, 0, 0], ["Mo", "1a", 0.0044, 0.5495, 0.4474], ["Mo", "1a", 0.4509, 0.9985, 0.5551], ["Mo", "1a", 0.5583, 0.4411, 0.9992], ["B", "1a", 0.0598, 0.5001, 0.9404], ["B", "1a", 0.4995, 0.9401, 0.062], ["B", "1a", 0.5048, 0.4975, 0.4998], ["B", "1a", 0.9463, 0.0553, 0.5019], ["O", "1a", 0.0345, 0.6207, 0.7919], ["O", "1a", 0.0883, 0.9134, 0.5036], ["O", "1a", 0.2276, 0.3925, 0.9805], ["O", "1a", 0.3655, 0.6368, 0.5005], ["O", "1a", 0.3772, 0.965, 0.2103], ["O", "1a", 0.5114, 0.0912, 0.9268], ["O", "1a", 0.512, 0.364, 0.646], ["O", "1a", 0.6079, 0.7726, 0.0223], ["O", "1a", 0.6389, 0.4894, 0.3533], ["O", "1a", 0.8002, 0.039, 0.6316], ["O", "1a", 0.9076, 0.4884, 0.0762], ["O", "1a", 0.9646, 0.1997, 0.3716]], "relaxed_in": "r²SCAN+U (U = 2.7 eV on Mo)", "starting_structure": "a calculated one from the Alexandria database"}, "ground_state": {"method": "r²SCAN+U", "program": "dft", "energy_above_hull_meV_per_atom": 53, "magnetic_order": "antiferromagnetic"}, "notes_on_the_results": {"notes": ["Those differ slightly, which adds to the error of any difference between the runs, and can by itself fail a check.", "The conductivity isn't settled, since the fitted force constants miss the cubic forces by 35.5%, where the limit is 25%. That is a failure of the fit, which in a magnet or a metal can come of the electrons changing their state as the atoms move.", "The solution itself came to 4.53 W/(m K), as a mean over directions. That and the figures below may be far off, and count as no values. The force constants were fitted to the forces in 132 randomly displaced supercells, with Born charges found by perturbation theory with PBEsol+U, on the crystal as relaxed in that, with a U of 4.38 eV on Mo.", "By direction, the solution came to 4.37 W/(m K) along a, 4.53 along b and 4.94 along c, and its principal values are 4.14, 4.41 and 5.04. The lowest lies 34° from the normal to a and c.", "The heat capacity is 2.37 MJ/(m³ K). In displacements as large as classical thermal motion's, the cubic forces are 15% of the harmonic ones. The strongest bonds set that figure, which says little of a loosely held atom. Over all the modes, most of which carry little heat, the phonons' widths are on average 1.6% of their frequencies. Four-phonon collisions make 14% of the scattering of those that carry the heat.", "Half of the heat is carried by phonons below 62 cm⁻¹, and nine tenths below 169, in a spectrum that reaches 1422 and whose widest gap runs from 758 to 946. Half is carried by free paths of over 30 nm, in modes that hold 0.82% of the heat capacity. Half is carried by phonons that are faster than 3.0 km/s, and half by those that live longer than 8.3 ps. These medians follow whichever modes still carry the heat, so more scattering can raise them.", "By frequency, in steps of 25 cm⁻¹ from zero, the shares of the heat are 14, 17, 32, 13, 8, 5, 4, 2 and 2%, with 5% above 225. By branch, counted from the lowest at each wavevector, the first 6 carry 27, 30, 16, 4, 3 and 3%, and the other 54 together 16%.", "These are the 8 modes with the largest shares of the heat on this mesh of 343 wavevectors, each with its number of equivalent wavevectors, its frequency, speed and lifetime, and their joint share: branch 2 at q = (0, 1/7, 0), ×2, 25 cm⁻¹, 3.5 km/s, 52 ps, 3.0%; branch 3 at q = (0, 0, 1/7), ×2, 61 cm⁻¹, 7.2 km/s, 12 ps, 2.9%; branch 3 at q = (1/7, 0, 0), ×2, 62 cm⁻¹, 7.3 km/s, 11 ps, 2.8%; branch 1 at q = (0, 0, 1/7), ×2, 17 cm⁻¹, 3.4 km/s, 50 ps, 2.6%; branch 3 at q = (0, 1/7, 0), ×2, 61 cm⁻¹, 7.1 km/s, 11 ps, 2.6%; branch 1 at q = (0, 1/7, 0), ×2, 20 cm⁻¹, 3.3 km/s, 53 ps, 2.6%; branch 2 at q = (1/7, 0, 0), ×2, 27 cm⁻¹, 2.9 km/s, 53 ps, 2.0%; branch 2 at q = (1/7, 0, −1/7), ×2, 43 cm⁻¹, 4.3 km/s, 20 ps, 1.7%. The modes nearest Γ also stand for the longer waves that the mesh misses, so their shares, and those of the lowest frequencies, depend on the mesh.", "It would be 16% higher without four-phonon scattering, 1% higher with one isotope of each element, and the same by relaxation times. Tunnelling between modes gives 8% of it, or 0.36 W/(m K), which is left out of the shares of the heat above. Our own correction for the longest sound waves, which phono3py's mesh samples poorly, gives 15% of the conductivity. In grains of 100 nm, whose walls scatter every phonon, it is 3.29 W/(m K), or 73% as much. That includes 0.36 W/(m K) of tunnelling, which was calculated again with the walls' scattering added to the modes' widths. Of the heat in those grains, tunnelling aside, half is carried below 75 cm⁻¹ and nine tenths below 196, and the lowest three branches carry 64%. With tunnelling, the conductivity within such a grain is 3.30 W/(m K) along a, 3.31 along b and 3.52 along c. Tunnelling isn't calculated again for the mean values without four-phonon scattering and with one isotope of each element, but is held at 0.36 W/(m K).", "By the fitted force constants, the lowest optical mode at Γ is 71 cm⁻¹, with 45% of its kinetic energy on Sr, 34% on O and 19% on Mo; and the lowest mode of the waves that double the cell, at q = (1/2, 0, 0), is 58 cm⁻¹, with 34% of its kinetic energy on Mo (14% on Mo2 and 12% on Mo3), 34% on Sr and 28% on O. A mode can be low because its atoms are heavy, so these shares needn't show which atom is held most loosely.", "A separate calculation of its harmonic spectrum, by frozen waves, found no imaginary mode at its own wavevectors.", "The remaining notes are on the crystal's structure and ground state.", "The crystal's structure is within 0.1 Å of space group C2.", "The crystal's relaxation began in space group R32 with 20 atoms in the primitive cell, and didn't keep that symmetry.", "Against the structure on which the magnetic orders were first compared, the lowest one's relaxation shifts atoms by up to 0.11 Å.", "A U works against bonds between atoms of Mo or W, and favours moments in their place. In this crystal, atoms of Mo or W have moments, and their polyhedra share edges or faces. Not all such neighbours really bond. But if these do, their moments, their couplings and the gap may be false, and a form with shorter bonds may be more stable. An oxide may also seem much more stable than it is: of 36 with such moments, the U lowered the energy above the hull in 28, and by over 100 meV per atom in 11."]}, "run_times": {"this_property": ["Drawing of randomly displaced supercells: 11 s on 4 vCPUs (AMD EPYC).", "r²SCAN+U single point, 112 runs (spin-polarised): from 44 s (120 atoms, 4 k-points) to 20 min (200 atoms, 6 k-points) on 16 vCPUs (AMD EPYC), summing to 9.4 h.", "r²SCAN+U single point, 15 runs (spin-polarised): from 8.8 min (120 atoms, 6 k-points) to 2.2 h (200 atoms, 9 k-points) on 16 vCPUs (AMD EPYC), summing to 8.5 h.", "r²SCAN+U single point, 19 runs (spin-polarised): from 9.8 min (160 atoms, 6 k-points) to 2.1 h (200 atoms, 4 k-points) on 32 vCPUs, summing to 18 h.", "r²SCAN+U single point, with its SCF unconverged, 17 runs (spin-polarised): from 10 min (120 atoms, 6 k-points) to 70 min (200 atoms, 6 k-points) on 16 vCPUs (AMD EPYC), summing to 8.5 h.", "PBEsol+U single point, 3 runs (40 atoms, spin-polarised): from 23 s (24 k-points) to 53 s (100 k-points) on 16 vCPUs (AMD EPYC), summing to 1.7 min.", "PBEsol+U search for the lowest filling of the orbitals (40 atoms, 8 k-points, spin-polarised, light settings): 9.0 min on 4 vCPUs (AMD EPYC).", "PBEsol+U relaxation (40 atoms, 24 k-points, spin-polarised, 9 steps): 77 s on 16 vCPUs (AMD EPYC).", "PBEsol+U single point with band energies, 3 runs (40 atoms, 100 k-points, spin-polarised): from 77 s (bands at 30 k-points) to 2.2 min (bands at 115 k-points) on 16 vCPUs (AMD EPYC), summing to 5.1 min.", "PBEsol+U DFPT permittivity and Born charges with their ground state (40 atoms, 48 k-points, further k-points of its own for the field's response, spin-polarised): 2.5 min on 16 vCPUs (AMD EPYC).", "phono3py and FourPhonon, phonon Boltzmann transport with three-phonon scattering and randomly sampled four-phonon processes, after a fit of force constants to given forces (20 atoms, 343 three-phonon q-points): 69 min on 16 vCPUs (AMD EPYC).", "Together these used 1022 vCPU-hours."]}}